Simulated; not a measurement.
{"formula": "BaMgZnSi2", "space_group": "I-4m2", "property": "relaxed structure and formation energy", "method": {"name": "r²SCAN", "program": "dft", "known_error": "On alloys and other crystals with few anions or none in our tests, it missed measured formation enthalpies by 0.05 eV per atom and volumes by 1.5% on average. Its competing phases and elements may have used any of our builds. Put on one zero, their energies agreed within 0.13 meV per atom in nine of ten, but about one magnetic run in fifty ended in another state."}, "notes": ["A learned potential took the relaxation's first steps, and DFT finished it. No distortion of lower symmetry was looked for, except any that an order of spins or orbitals brings, so the crystal may be unstable against one.", "The hull is built from a list of measured and predicted phases of these elements, in the same method. Most of those were relaxed by a learned potential and then loosely by DFT, which in a few left the potential's cell as it was.", "The states at the Fermi level are averaged over about 0.1 eV.", "Our list of phases has no other structure of this formula, so none was compared."], "structure": {"cell": {"a": 4.559, "c": 10.609}, "sites": [["Ba", "2a", 0, 0, 0], ["Mg", "2c", 0, 0.5, 0.25], ["Zn", "2d", 0, 0.5, 0.75], ["Si", "4e", 0, 0, 0.385]], "relaxed_in": "r²SCAN", "before_relaxation": {"source": "a calculated one from the Open Quantum Materials Database", "space_group": "I-4m2", "cell": {"a": 4.572, "c": 10.658}, "sites": [["Ba", "2a", 0, 0, 0], ["Mg", "2c", 0, 0.5, 0.25], ["Zn", "2d", 0, 0.5, 0.75], ["Si", "4e", 0, 0, 0.3851]]}}, "values": {"formation_energy_eV_per_atom": -0.366, "energy_above_hull_meV_per_atom": 15, "cohesive_energy_eV_per_atom": 3.28, "band_gap_eV": 0.0, "states_at_fermi_level_per_eV_per_atom": 0.14, "unenhanced_sommerfeld_coefficient_mJ_per_K2_per_mol_of_atoms": 0.32, "density_g_per_cm3": 4.27, "volume_Å3_per_atom": 22.05, "magnetic_order": "none", "dimensions_of_bonding": 3, "is_polar": false, "nearest_neighbours_Å": {"Si–Si": 2.44, "Mg–Si": 2.69, "Zn–Si": 2.69, "Ba–Si": 3.45}, "neighbours": {"Ba": "8 Si at 3.45 Å, 4 Mg at 3.50 Å and 4 Zn at 3.50 Å [2 more Si at 4.08 Å]", "Mg": "4 Si at 2.69 Å, 4 Zn at 3.22 Å and 4 Ba at 3.50 Å", "Zn": "4 Si at 2.69 Å, 4 Mg at 3.22 Å and 4 Ba at 3.50 Å", "Si": "1 Si at 2.44 Å, 2 Mg at 2.69 Å, 2 Zn at 2.69 Å and 4 Ba at 3.45 Å [1 more Ba at 4.08 Å]"}, "lowest_mixture_of_other_formulas": [{"formula": "BaMg4Si3", "space_group": "P4/mmm", "share_of_atoms": 0.4, "formation_energy_eV_per_atom": -0.339, "structure_is_from": "the Materials Project"}, {"formula": "BaZn2Si2", "space_group": "I4/mmm", "share_of_atoms": 0.294, "formation_energy_eV_per_atom": -0.352, "structure_is_from": "the Materials Project"}, {"formula": "Ba2ZnSi3", "space_group": "Fmmm", "share_of_atoms": 0.265, "formation_energy_eV_per_atom": -0.501, "structure_is_from": "Alexandria"}, {"formula": "BaZn13", "space_group": "Fm-3c", "share_of_atoms": 0.041, "formation_energy_eV_per_atom": -0.216, "structure_is_from": "the Materials Project"}], "energy_above_that_mixture_meV_per_atom": 15}, "notes_on_the_results": {"notes": ["The formation energy is relative to bcc Ba, hcp Mg, hcp Zn and diamond Si.", "No moments survive from a start with parallel spins.", "Its electrons could fill whole bands, but these overlap the next by at least 0.93 eV."]}, "run_times": {"relaxation_and_ground_state": ["The learned potential PET-MAD, first guess at the structure, which DFT may not use (5 atoms): 11 s on 4 vCPUs (AMD EPYC).", "r²SCAN single point, 4 runs (5 atoms): from 4 s (75 k-points, spin-polarised) to 8 s (864 k-points) on 4 vCPUs (AMD EPYC), summing to 24 s.", "r²SCAN relaxation (5 atoms, 400 k-points, 5 steps): 12 s on 4 vCPUs (AMD EPYC).", "r²SCAN single point with band energies (5 atoms, 400 k-points, bands at 199 k-points): 17 s on 4 vCPUs (AMD EPYC).", "Together these used 4.3 vCPU-minutes."]}}